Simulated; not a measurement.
{"formula": "Zn4V2O9", "space_group": "P2_1", "property": "point defect", "of": {"defect": "interstitial O"}, "method": {"name": "HSE06 supercell at one k-point, with the atoms held where r²SCAN left them after a search in PBEsol, and corrected for its size", "program": "VASP 6.6.1, with our DFT code for the band gap and the permittivities, and pydefect 0.10.1 for the correction", "known_error": "This sort of defect wasn't checked systematically, but donors' levels deeper than 0.1 eV were 0.3 eV from measured ones on average, and anion vacancies' 0.5 eV."}, "notes": ["Charges from +2 to −2 were calculated, in a supercell of 120 atoms whose images lie 10.4 Å apart. There, at one mean-value k-point, away from Γ, VASP relaxed 16 defect structures with PBEsol, and then, with r²SCAN, the best at each charge that the defect held. A relaxation stops, often at its first step in the second functional, once it is predicted to gain under 4 meV more in the first or 8 meV in the second, and that gain is counted. One that runs out of steps may have up to 50 meV left. The size correction (after Kumagai and Oba) uses a static permittivity of 10.6 to 14.1 by axis.", "VASP then ran HSE06 on six of the defect's structures and on the perfect cell, with the atoms held. Those are the states that were stable in r²SCAN or might become so, and the hybrid hasn't tested any other charge. The valence-band top is the perfect cell's highest level, moved by r²SCAN's step from its k-point to the true top, and the gap of 4.0 eV is HSE06's by our DFT code.", "Only its likeliest places were calculated, so a lower one may have been missed.", "The remaining notes are on the crystal's structure and ground state.", "In our tests on thirteen oxides of pentavalent V, the gap in r²SCAN was from 13% narrower than the measured one to 30% wider, and more often wider."], "caution": "Some of these results are doubtful; see the notes after them.", "values": {"stable_charges": null, "transition_levels": null}, "structure": {"cell": {"a": 9.668, "b": 8.135, "c": 10.326, "beta": 117.27}, "sites": [["Zn", "2a", 0.0635, 0, 0.2366], ["Zn", "2a", 0.0664, 0.3882, 0.2273], ["Zn", "2a", 0.1936, 0.7517, 0.0823], ["Zn", "2a", 0.2518, 0.0068, 0.7402], ["Zn", "2a", 0.2607, 0.3816, 0.7376], ["Zn", "2a", 0.285, 0.7031, 0.3885], ["Zn", "2a", 0.3976, 0.4536, 0.2069], ["Zn", "2a", 0.4403, 0.0301, 0.2824], ["V", "2a", 0.0425, 0.7037, 0.5565], ["V", "2a", 0.144, 0.1748, 0.0035], ["V", "2a", 0.3598, 0.1894, 0.5202], ["V", "2a", 0.4678, 0.6776, 0.9696], ["O", "2a", 0.0115, 0.1824, 0.0794], ["O", "2a", 0.0581, 0.878, 0.6616], ["O", "2a", 0.0796, 0.5307, 0.6683], ["O", "2a", 0.0716, 0.3144, 0.8707], ["O", "2a", 0.131, 0.1964, 0.6013], ["O", "2a", 0.1377, 0.9768, 0.9455], ["O", "2a", 0.1848, 0.718, 0.5096], ["O", "2a", 0.1863, 0.1892, 0.3658], ["O", "2a", 0.2214, 0.5411, 0.2342], ["O", "2a", 0.2591, 0.8911, 0.2555], ["O", "2a", 0.3205, 0.2277, 0.1486], ["O", "2a", 0.3456, 0.195, 0.8852], ["O", "2a", 0.3461, 0.6294, 0.0454], ["O", "2a", 0.3825, 0.3713, 0.6076], ["O", "2a", 0.3972, 0.0253, 0.6404], ["O", "2a", 0.4154, 0.8555, 0.878], ["O", "2a", 0.4482, 0.5263, 0.8454], ["O", "2a", 0.4987, 0.1765, 0.4597]], "relaxed_in": "r²SCAN", "starting_structure": "a measured one from the Crystallography Open Database"}, "ground_state": {"method": "r²SCAN", "program": "our DFT code", "energy_above_hull_meV_per_atom": 8, "magnetic_order": "none"}, "notes_on_the_results": {"notes": ["Its levels in HSE06 aren't settled, since not every run finished soundly.", "Counting from the valence-band top, the study from r²SCAN's energies, in the same gap, has (+1/0) at 0.80 eV; (0/−1) at 2.30 eV; (−1/−2) at 2.30 eV.", "These further numbers aren't settled. By HSE06's own states, at +1, 0, −1 and −2, (+1/0) lies 0.62 eV above the valence-band top, the metastable (−1/−2) lies 1.66 eV below the conduction-band bottom and (0/−2) lies 1.52 eV below the conduction-band bottom."]}, "run_times": {"this_property": ["Our DFT code, r²SCAN single point (60 atoms, 16 k-points): 45 s on 4 vCPUs (Intel Xeon 6975P-C).", "Our DFT code, HSE06 single point with band energies (60 atoms, 20 k-points, bands at 2 k-points): 34 min on 32 vCPUs (AMD EPYC).", "Our DFT code, r²SCAN single point with band energies (60 atoms, 30 k-points, bands at 4 k-points): 80 s on 4 vCPUs (AMD EPYC 9R45).", "Our DFT code, r²SCAN DFPT Γ-point phonons, permittivity and Born charges with their ground state (60 atoms, 24 k-points, further k-points of its own for the field's response): 14 min on 16 vCPUs (AMD EPYC).", "pydefect, finite-size charge corrections, 26 runs: 2 to 6 s each on 4 vCPUs, summing to 81 s.", "Its runs, timed or not, include those on the perfect crystal, and the semilocal search for the defect's structures."]}}